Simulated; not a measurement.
{"formula": "Zr6RhBi2", "space_group": "P-62m", "property": "relaxed structure and formation energy", "method": {"name": "r²SCAN", "program": "dft", "known_error": "On compounds other than oxides and halides in our tests, it missed measured formation enthalpies by 0.06 eV per atom and volumes by 1.6% on average. Its competing phases and elements may have used any of our builds. Put on one zero, their energies agreed within 0.13 meV per atom in nine of ten, but about one magnetic run in fifty ended in another state."}, "notes": ["A learned potential took the relaxation's first steps, and DFT finished it. No distortion of lower symmetry was looked for, except any that an order of spins or orbitals brings, so the crystal may be unstable against one.", "The values with spin–orbit coupling rest on a further run, with no atom moved. All the others leave it out. In our tests on four compounds of Pb, formation energies lay 0.12 eV per atom below measured enthalpies on average without the coupling, and 0.03 below with it.", "The hull is built from a list of measured and predicted phases of these elements, in the same method. Most of those were relaxed by a learned potential and then loosely by DFT, which in a few left the potential's cell as it was.", "In our tests the cohesive energies of 22 transition metals missed by 0.4 eV per atom on average, and a compound carries its elements' errors in proportion.", "Without spin–orbit coupling, which lowers free atoms of Tl, Pb, Bi and Po, the cohesive energy is too high.", "The states at the Fermi level are averaged over about 0.1 eV.", "A label such as Zr1 counts that element's sites, in the structure's order.", "The formation energy is relative to ω-Zr (lower in r²SCAN than its usual form), fcc Rh and rhombohedral Bi.", "Our list of phases has no other structure of this formula, so none was compared."], "values": {"formation_energy_eV_per_atom": -0.524, "energy_above_hull_meV_per_atom": 0, "cohesive_energy_eV_per_atom": 5.43, "band_gap_eV": 0.0, "states_at_fermi_level_per_eV_per_atom": 0.61, "unenhanced_sommerfeld_coefficient_mJ_per_K2_per_mol_of_atoms": 1.45, "density_g_per_cm3": 8.73, "volume_Å3_per_atom": 22.57, "magnetic_order": "none", "formation_energy_with_spin_orbit_eV_per_atom": -0.502, "band_gap_with_spin_orbit_eV": 0.0, "states_at_fermi_level_with_spin_orbit_per_eV_per_atom": 0.61, "dimensions_of_bonding": 3, "is_polar": false, "nearest_neighbours_Å": {"Zr–Rh": 2.68, "Zr–Bi": 3.06}, "neighbours": {"Zr1": "4 Bi at 3.06 Å, 1 Rh at 3.19 Å and 8 Zr (4 at 3.34, 2 at 3.39 and 2 at 3.68 Å)", "Zr2": "2 Rh at 2.68 Å (87° apart), 2 Bi at 3.08 Å and 10 Zr at 3.34 to 3.68 Å", "Rh": "9 Zr (6 at 2.68 and 3 at 3.19 Å)", "Bi": "9 Zr (6 at 3.06 and 3 at 3.08 Å)"}, "shortest_distances_of_other_pairs_Å": {"Rh–Rh": 3.68, "Bi–Bi": 3.68}, "lowest_mixture_of_other_formulas": [{"formula": "Zr3Bi", "space_group": "I-4", "share_of_atoms": 0.444, "formation_energy_eV_per_atom": -0.324, "structure_is_from": "the Materials Project"}, {"formula": "Zr2Bi", "space_group": "I4/mmm", "share_of_atoms": 0.333, "formation_energy_eV_per_atom": -0.416, "structure_is_by_analogy": true}, {"formula": "ZrRh", "space_group": "Pnma", "share_of_atoms": 0.222, "formation_energy_eV_per_atom": -0.871, "structure_is_from": "the Materials Project"}], "energy_above_that_mixture_meV_per_atom": -48}, "structure": {"cell": {"a": 7.979, "c": 3.684}, "sites": [["Zr", "3f", 0.3995, 0, 0], ["Zr", "3g", 0.7561, 0, 0.5], ["Rh", "1a", 0, 0, 0], ["Bi", "2d", "1/3", "2/3", 0.5]], "relaxed_in": "r²SCAN", "before_relaxation": {"source": "a calculated one from the Open Quantum Materials Database", "space_group": "P-62m", "cell": {"a": 8.009, "c": 3.681}, "sites": [["Zr", "3f", 0.397, 0, 0], ["Zr", "3g", 0.7548, 0, 0.5], ["Rh", "1a", 0, 0, 0], ["Bi", "2d", "1/3", "2/3", 0.5]]}}, "notes_on_the_results": {"notes": ["The relaxed crystal is itself among the listed phases, one built by analogy with a form of Zr₆CoBi₂.", "No lower state came from starting with parallel spins."]}, "run_times": {"relaxation_and_ground_state": ["The learned potential PET-MAD, first guess at the structure, which DFT may not use (9 atoms): 12 s on 4 vCPUs (AMD EPYC).", "r²SCAN single point, 5 runs (9 atoms): from 11 s (250 k-points, light settings) to 25 s (686 k-points) on 4 vCPUs (AMD EPYC), summing to 91 s.", "r²SCAN relaxation (9 atoms, 250 k-points, 7 steps): 40 s on 4 vCPUs (AMD EPYC).", "r²SCAN relaxation (9 atoms, 686 k-points, 6 steps): 18 s on 16 vCPUs (AMD EPYC).", "r²SCAN single point with band energies (9 atoms, 275 k-points, bands at 132 k-points): 14 s on 16 vCPUs (AMD EPYC).", "r²SCAN single point with density of states (9 atoms, 128 k-points, 1,024-point k-mesh for the density of states): 18 s on 4 vCPUs (AMD EPYC).", "r²SCAN+SOC single point with density of states (9 atoms, 128 k-points, 1,024-point k-mesh for the density of states): 30 s on 16 vCPUs (AMD EPYC).", "Together these used 27 vCPU-minutes."]}}